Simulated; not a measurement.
{"formula": "LaCuO3", "space_group": "Ama2", "property": "spin–orbit splittings at the band edges", "method": {"name": "r²SCAN with spin–orbit coupling", "program": "dft", "known_error": "In our tests on 11 semiconductors with no atom heavier than tellurium, r²SCAN's split-off energies were typically 5% under the measured ones (in Carrier and Wei, arXiv:cond-mat/0403409), while its gaps are usually too narrow, and its spin splittings have had only one test against measurement (Sakano et al., arXiv:1205.3005)."}, "notes": ["The bands, and so the gap, were made self-consistent with spin–orbit coupling, with no atom moved.", "Coordinates of k are in the reciprocal axes of the conventional cell.", "The remaining notes are on the crystal's structure and ground state.", "In our tests on oxides and fluorides of Cu or Ag that is beyond divalent, the gap in r²SCAN was typically 45 to 65% narrower than HSE06's, which may itself be too wide."], "structure": {"cell": {"a": 5.423, "b": 12.742, "c": 4.024}, "sites": [["La", "4b", 0.25, 0.1642, 0], ["Cu", "4b", 0.25, 0.4239, 0.1439], ["O", "4a", 0, 0, 0.8568], ["O", "8c", 0.0178, 0.3345, 0.9909]], "relaxed_in": "r²SCAN", "starting_structure": "a calculated one from the Alexandria database"}, "values": {"r²SCAN_gap_without_the_coupling_eV": 1.25, "r²SCAN_gap_with_the_coupling_eV": 1.23, "valence_top_at": "near k = (0.08, 1, 0)", "conduction_bottom_at": "near k = (0.38, 0, 0)", "valence_spin_splitting_meV": 16, "conduction_spin_splitting_meV": 15}, "ground_state": {"method": "r²SCAN", "program": "dft", "energy_above_hull_meV_per_atom": 23, "magnetic_order": "none"}, "notes_on_the_results": {"notes": ["Without the coupling, neither edge is a threefold level that lies clear of the other bands, so no split-off energy is given.", "Spins at the valence edge: the band's two branches lie 16 meV apart. The edge lies 0.097 Å⁻¹ from the zone-boundary point k = (0, 1, 0), where time reversal makes them meet, and 11 meV higher than the band there. The mean of the two branches is higher at the edge too, and without the coupling the edge already lies 0.12 Å⁻¹ from that point. So it has been moved by something besides the splitting, and no linear coefficient describes it. Close to that point the band's branches part by 2αk, with α of 0.11 eV Å along [1 0 0] and next to nothing across it, which doesn't count as the edge's.", "Spins at the conduction edge: the band's two branches lie 15 meV apart. The edge lies 0.145 Å⁻¹ from the zone-boundary point k = (0.5, 0, 0), where time reversal makes them meet, and 91 meV lower than the band there. That is more than the splitting, so the edge has been moved by something else, and no linear coefficient describes it.", "The remaining notes are on the crystal's structure and ground state.", "The crystal lies 23 meV per atom above another structure of this formula, a measured one (COD 1551940) in space group R-3c."]}, "run_times": {"this_property": ["r²SCAN+SOC single point with band energies (10 atoms, 72 k-points, with a search for the band edges over many further k-points): 27 s on 16 vCPUs (AMD EPYC)."]}}